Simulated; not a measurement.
{"formula": "Ca4AsPO", "space_group": "I4mm", "property": "point defect", "of": {"defect": "C on As's site"}, "method": {"name": "r²SCAN supercell at one k-point, searched from several starting structures in PBEsol, corrected for its size, and set against HSE06's band edges", "program": "VASP 6.6.1, with our DFT code for the band edges and the permittivity, and pydefect 0.10.1 for the correction", "known_error": "Twenty-four acceptors' levels were 0.26 eV from measured ones on average, and mostly too deep; formation energies were 0.5 eV off for Schottky and Frenkel pairs, nearly all in halides, and a like calculation of neutral oxygen vacancies was 0.8 eV off."}, "notes": ["Charges from +3 to −1 were calculated, in a supercell of 49 atoms whose images lie 10.1 Å apart. There, at one mean-value k-point, away from Γ, VASP relaxed 15 defect structures with PBEsol, and then, with r²SCAN, the best at each charge that the defect held. A relaxation stops, often at its first step in the second functional, once it is predicted to gain under 4 meV more in the first or 8 meV in the second, and that gain is counted. One that runs out of steps may have up to 50 meV left. The size correction (after Kumagai and Oba) uses a static permittivity of 21 to 24 by axis.", "O₂ is taken as no richer than at 1000 K and 1 bar, and all else is at 0 K.", "Each charge's spin was chosen at a k-point that splits degenerate levels, and in PBEsol unless another came close there, so a higher one may be the true one. Only the nearest neighbours are listed, so longer bonds may be left out.", "The remaining notes are on the crystal's structure and ground state.", "The gap in r²SCAN is typically 20 to 30% too narrow, by our tests."], "caution": "Some of these results are doubtful; see the notes after them.", "structure": {"cell": {"a": 4.508, "c": 15.245}, "sites": [["Ca", "2a", 0, 0, 0], ["Ca", "2a", 0, 0, 0.3455], ["Ca", "4b", 0, 0.5, 0.1679], ["As", "2a", 0, 0, 0.8071], ["P", "2a", 0, 0, 0.5342], ["O", "2a", 0, 0, 0.164]], "relaxed_in": "r²SCAN", "starting_structure": "a calculated one from the Alexandria database"}, "values": {"host_band_gap_eV": 2.03, "stable_charges": [1, 0, -1], "transition_levels": [{"charges": "+1/0", "above_valence_band_eV": 0.37, "below_conduction_band_eV": 1.66}, {"charges": "0/-1", "above_valence_band_eV": 0.92, "below_conduction_band_eV": 1.11}], "formation_energy_with_fermi_level_at_valence_band_top_eV": {"+1": 2.15, "0": 2.52, "-1": 3.44}, "formation_energy_with_fermi_level_in_mid_gap_eV": 2.43, "growth_for_these_energies": {"favours_the_defect": "most", "chemical_potentials_from_elements_at_0_K_eV": {"C": -0.47, "As": -3.62}, "in_equilibrium_with": ["elemental Ca", "solid Ca₄As₂O from the Materials Project", "solid Ca₂C₃ from our own calculations", "solid CaO from the Materials Project"]}, "unpaired_electrons": {"+1": 2, "0": 1, "-1": 0}, "capture_of_a_carrier": {"charge_before": 0, "captures": "electron", "zero_phonon_line_eV": 1.11, "relaxation_energy_eV": 0.44, "mean_phonon_energy_meV": 32, "huang_rhys_factor": 13.6, "classical_barrier_to_nonradiative_capture_eV": 0.26, "emission_peak_if_radiative_eV": 0.67, "emission_width_at_300_K_eV": 0.38}}, "ground_state": {"method": "r²SCAN", "program": "our DFT code", "energy_above_hull_meV_per_atom": 1, "magnetic_order": "none"}, "notes_on_the_results": {"notes": ["Aligned by the mean electrostatic potential, HSE06's valence-band top lies 0.26 eV below r²SCAN's, and its conduction-band bottom 0.14 eV above r²SCAN's, whose gap is 1.63 eV with the supercell's settings. Unless it is said below, a deep level stays put while those edges move, so its depth changes by that edge's shift.", "At a charge of −1, it has 7 Ca at 2.50 to 3.38 Å, where As had 9 Ca at 2.94 to 3.24 Å (of which 2 Ca are now 3.48 to 3.50 Å away), and lies 0.3 Å off the site, and one Ca atom has moved 0.7 Å towards the defect's site. At a charge of 0, with one unpaired electron and 72% of the atoms' spin on one C, it has 6 Ca at 2.48 to 3.43 Å, where As had 9 Ca at 2.94 to 3.24 Å (of which 3 Ca are now 3.45 to 3.52 Å away). At a charge of +1, with two unpaired electrons and 74% of the atoms' spin on one C, it has 5 Ca at 2.67 to 2.88 Å, where As had 9 Ca at 2.94 to 3.24 Å (of which 4 Ca are now 3.45 to 3.59 Å away).", "At a charge of 0 the defect can capture an electron from the conduction-band bottom, which frees 1.11 eV. The atoms then move, by 1.8 amu^½ Å in mass-weighted distance, and give 0.44 eV to phonons, so the emission peaks at 0.67 eV. Of that relaxation, 0.20 eV is the correction for the cell's size, mostly for the ions' polarisation beyond it. The motion and its forces are only those within the cell. By the forces that set off that motion, the phonons' mean energy is 32 meV, and so the Huang–Rhys factor is 14. That makes the band 0.28 eV wide at half its height in the cold, and 0.38 eV at 300 K. The two states' parabolas cross 0.26 eV up, which is the classical barrier to capture without light. Any error in HSE06's gap passes into these energies. Stiff modes rule the phonons' mean energy, so the Huang–Rhys factor is a lower bound. In our tests in GaN, this method's emission peaks were 0.15 to 0.9 eV too low.", "At a charge of +1 at least one starting structure didn't settle, or rearranged the whole cell, and is left out.", "With the Fermi level at the valence-band top, the formation energy is 4.14 eV at a charge of +3. By these runs that charge is never stable, and in a larger cell the defect may not keep it."]}, "run_times": {"this_property": ["Our DFT code, r²SCAN single point (7 atoms, 75 k-points): 5 s on 4 vCPUs (Intel Xeon).", "Our DFT code, HSE06 single point with band energies (7 atoms, 75 k-points, bands at 1 k-point): 16 s on 16 vCPUs (AMD EPYC).", "Our DFT code, r²SCAN single point with band energies (7 atoms, 147 k-points, bands at 4 k-points): 6 s on 4 vCPUs (Intel Xeon).", "Our DFT code, r²SCAN DFPT Γ-point phonons, permittivity and Born charges with their ground state (7 atoms, 100 k-points, 600-point k-mesh for the density and further k-points of its own for the field's response): 45 s on 16 vCPUs (Intel Xeon).", "pydefect, finite-size charge corrections, 19 runs: 2 to 5 s each on 4 vCPUs, summing to 47 s.", "Its runs, timed or not, include those on the perfect crystal, and any on an element, but not those behind its hull of competing phases."]}}